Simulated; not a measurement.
{"fragment": "CH3", "formula": "CH3", "covered_by": "CO*, 10 in the cell, or 9.8 a nm²", "face": "Ru(0001)", "about": "Part of a network of reactions for the thermal atomic layer deposition of Ru on itself. The slab was cut from the crystal at rev-vdW-DF2's lattice (a = 2.711, c = 4.276 Å), and is 6.4 Å thick, with its lowest 50% of atoms held. In rev-vdW-DF2's tests of this slab with Cl, CO and an adatom, a finer k-mesh than the energies' moved an energy of adsorption by up to 0.01 eV (0.5%), a wider cell (where the site was the same) by 0.01 eV (0.6%), and more held layers by 0.07 eV (3.3%), where the percentages are of those energies' mean size.", "method": "Plane-wave PAW DFT in our DFT code. rev-vdW-DF2 made the structures and vibrations, from starts that learned potentials proposed, and r²SCAN+rVV10, optB88-vdW and RPBE are single points on those structures. optB88-vdW is close kin to rev-vdW-DF2, so their agreement shows little. RPBE has no dispersion, so it binds large fragments too weakly, to the slab and to each other. A star marks what is adsorbed. Energies are electronic, with no zero-point energy unless they say so. PET-MAD ran with D3 dispersion. The slab is Ru64, with its lowest 32 atoms held, in a cell of 1.02 nm² by 22.5 Å, with a dipole correction. Its k-mesh is 2×2 shifted for structures and 3×3 shifted for energies, which are extrapolated from a Gaussian smearing of 0.2 eV. Each energy had a search for lower electronic states. rev-vdW-DF2's also tested for a magnet, and the other methods have spin only where it found one. In a bond or a structure the slab's atoms are marked (s) and the layer's (l), and z is from the slab's highest atom under the layer alone. Atoms count as bonded within 1.22 times the sum of their covalent radii plus 0.1 Å, and hollows of different stacking aren't told apart. Wavenumbers are with the slab held still, so by the reduced mass the stretch of a bond to one of its atoms is too low, by up to about half where that atom is much the lighter. The layer is held still too, so the stretch of a heavy atom's bond to one of its light atoms can be several times too low. The layer's copies are spectators, and whatever the equation names is added to them. Every structure has that same count, which stay whole on the slab but are arranged anew, and its energy is taken against the layer alone, as its own search arranged it, which needn't be the lowest way. What is added can squeeze the spectators into the rest of a small cell, which can cost more than on a wide face at this coverage. Only a metal atom that is added, bare or in a complex, may bond to spectators, and not if one of its ligands is their like. Any other bond to one counts as another species, and so as another step. Whether such a layer would form, or last at a process's temperature, isn't tested here.", "the_layer_alone_in_rev-vdW-DF2": {"copies_by_their_bonds": {"C to 3 Ru": 7, "C to 1 Ru": 3}}, "known_errors": ["Against 9 binding energies of H, O and small molecules on Ru, Rh and Ir, derived from measurements, the mean absolute error was 0.33 eV (29% of the mean size) in rev-vdW-DF2, 0.49 (43%) in r²SCAN+rVV10, 0.33 (29%) in optB88-vdW and 0.29 (25%) in RPBE. In rev-vdW-DF2, all of them were too strong. RPBE's error is mostly that of NH₃ and two alkanes, which it binds too weakly or not at all. In rev-vdW-DF2, 7 differences between them of over 0.2 eV (0.61 on average) were 25% off, and 100% had the right sign. So rev-vdW-DF2 missed our pass mark (0.2 eV and 25%, with differences under 50% off and 85% right in sign). Trends between faces are barely tested. No measured case had a halogen, a precursor or a large ligand, or was on Mo or a compound.", "That check is of clean faces. Among spectators only two values were checked, water's binding among O on Ru and CO's barrier to burning among O on Rh (with 0.44 of a layer, against the measured 0.5), and the mean absolute error was 0.18 eV (20% of the mean size) in rev-vdW-DF2, 0.33 (37%) in r²SCAN+rVV10, 0.18 (21%) in optB88-vdW and 0.27 (30%) in RPBE. These are too few for a pass.", "A lower arrangement may exist. A fragment that is no step's reactant has seldom had such a start.", "Of 161 random states and tops on covered faces, a search twice as long from another seed found one lower by over 0.1 eV for 29 (18%), by 1.12 eV at most, and only a higher one for 25. It found one for 1 of the 2 that had none.", "In 14 random cases with no spin in the narrower cells, VASP's r²SCAN+rVV10 gave the saddles' heights over their two ends within 0.008 eV of this program's on average (1.0% of their mean size), and 0.04 eV at worst."], "search": "The learned potential PET-MAD relaxed 72 starts, and then 32 changes to the lowest. Some were set aside, as it bonded to a spectator (16 starts). Another learned potential relaxed the lowest again. DFT relaxed 5 of the proposed structures.", "reaction": "CH3(g) → CH3*", "its_energy_eV": {"covered": {"rev-vdW-DF2": -2.1, "r²SCAN+rVV10": -2.07, "optB88-vdW": -1.98, "RPBE": -1.14, "range": "0.96 eV, 53% of their mean size (0.12 eV without RPBE)", "signs": "agree"}, "clean": {"rev-vdW-DF2": -2.48, "r²SCAN+rVV10": -2.46, "optB88-vdW": -2.33, "RPBE": -1.78}}, "rise_from_the_clean_face_eV": {"rev-vdW-DF2": 0.39, "r²SCAN+rVV10": 0.39, "optB88-vdW": 0.35, "RPBE": 0.64, "range": "0.29 eV, 66% of their mean size (0.04 eV without RPBE)", "signs": "agree"}, "in_rev-vdW-DF2": {"bonded": "C to 3 Ru", "bonded_on_the_clean_face": "C to 3 Ru", "bonds_to_the_slab_Å": {"C1–Ru(s)": [2.33, 2.34, 2.34]}, "own_bonds_Å": {"C1–H2": 1.11, "C1–H3": 1.11, "C1–H4": 1.11}, "bader_charge_e": -0.18, "bader_charges_e": {"C1": -0.39, "H2": 0.07, "H3": 0.07, "H4": 0.07}, "work_function_eV": {"the_layer_alone": 6.91, "with_it": 6.76}, "wavenumbers_cm-1": "242 248 334 456 468 490 1176 1320 1326 2826 2880 2894", "to_the_nearest_spectators_Å": ["H3–C(l) 2.68", "H2–C(l) 2.69", "H4–C(l) 2.69"], "structure_Å": "C1 0.00 0.00 1.67; H2 -0.89 -0.51 2.11; H3 0.88 -0.50 2.13; H4 -0.01 1.02 2.11; Ru(s) -1.32 -0.77 -0.09; Ru(s) 0.00 1.53 -0.09; Ru(s) 1.33 -0.77 -0.09; C(l) 3.14 -1.81 1.55; C(l) -3.17 -1.83 1.56; C(l) 0.00 3.66 1.56"}, "run_times": ["a search for a fragment's layers with the learned potential PET-MAD (104 atoms): 2,716 s on 16 vCPUs (AMD EPYC).", "anneals by molecular dynamics, and relaxations with a learned potential, and not DFT (84 atoms): 67 s on one shared H100.", "relaxations with a learned potential, and not DFT, 2 runs (84 to 88 atoms): 2 s each on one shared H100.", "rev-vdW-DF2 relaxation of a slab in our DFT code, 9 runs (84 to 88 atoms): 60 to 312 s each on 16 vCPUs (AMD EPYC, Intel Xeon).", "rev-vdW-DF2 single point on a slab in our DFT code, with a search for lower electronic states, 3 runs (84 to 88 atoms): 22 to 738 s each on 16 vCPUs (AMD EPYC, Intel Xeon).", "a search for a fragment's poses with the learned potential PET-MAD (68 atoms): 67 s on 16 vCPUs (AMD EPYC).", "a search for a fragment's poses among spectators with the learned potential PET-MAD (88 atoms): 274 s on 16 vCPUs (AMD EPYC).", "r²SCAN+rVV10 single point on a slab in our DFT code, with a search for lower electronic states, 2 runs (84 to 88 atoms): 137 to 165 s each on 16 vCPUs (AMD EPYC).", "optB88-vdW single point on a slab in our DFT code, with a search for lower electronic states, 2 runs (84 to 88 atoms): 42 to 64 s each on 16 vCPUs (AMD EPYC).", "RPBE single point on a slab in our DFT code, with a search for lower electronic states, 2 runs (84 to 88 atoms): 32 to 55 s each on 16 vCPUs (AMD EPYC, Intel Xeon).", "rev-vdW-DF2 force constants of an adsorbate by finite differences in our DFT code (88 atoms): 373 s on 16 vCPUs (AMD EPYC)."]}